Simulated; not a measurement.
{"formula": "Y4PNS2", "space_group": "P2/m", "property": "plasma frequency and Fermi velocity", "method": {"name": "r²SCAN", "program": "The DFT code and BoltzTraP2 26.3.1", "known_error": "In our tests on 28 metals, its plasma frequencies missed the measured ones by 13% in the median and were mostly too high, most of all in the magnets Fe and FeSn, at 1.7 and 2.6 times the measured."}, "notes": ["BoltzTraP2 interpolated the bands from 950 irreducible k-points. The sums over the Fermi surface are at 300 K, without spin–orbit coupling. The plasma frequency is Drude's, unscreened. All electrons are taken to have one mean free path λ, which isn't calculated. Correlations that make electrons heavier are left out."], "structure": {"cell": {"a": 6.621, "b": 3.8, "c": 6.721, "beta": 109.02}, "sites": [["Y", "2m", 0.278, 0, 0.7823], ["Y", "2n", 0.2639, 0.5, 0.2275], ["P", "1a", 0, 0, 0], ["N", "1e", 0.5, 0.5, 0], ["S", "1f", 0, 0.5, 0.5], ["S", "1g", 0.5, 0, 0.5]], "relaxed_in": "r²SCAN", "starting_structure": "a calculated one from the Alexandria database"}, "values": {"plasma_frequency_eV": 3.92, "rms_fermi_velocity_1e5_m_per_s": 6.43, "resistivity_times_mean_free_path_1e-16_ohm_m2": 21.7, "lowest_plasma_frequency_eV": 3.62, "highest_plasma_frequency_eV": 4.22, "resistivity_times_mean_free_path_along_best_axis_1e-16_ohm_m2": 19.0, "resistivity_times_mean_free_path_along_worst_axis_1e-16_ohm_m2": 24.4}, "ground_state": {"method": "r²SCAN", "program": "dft", "energy_above_hull_meV_per_atom": 80, "magnetic_order": "none"}, "notes_on_the_results": {"notes": ["The plasma frequency is 4.22 eV at 9° from a, 3.89 along b and 3.62 at 9° from the normal to the ab plane, with a root mean square of 3.92. On their own k-mesh, these sums have 0.28 states per eV and atom at the Fermi level.", "The resistivity times λ is 19.0 × 10⁻¹⁶ Ω m² at 8° from the normal to the bc plane, 22.2 along b and 24.4 at 8° from c, with a harmonic mean of 21.7."]}, "run_times": {"this_property": ["r²SCAN single point with band energies, 5 runs (8 atoms, 294 k-points): from 9 s (bands at 134 k-points) to 23 s (bands at 950 k-points) on 16 vCPUs (Intel Xeon), summing to 72 s.", "BoltzTraP2, band interpolation and Boltzmann transport, 3 runs (8 atoms, 3 bands): from 5 s (134 irreducible k-points) to 6 s (950 irreducible k-points) on 4 vCPUs (AMD EPYC), summing to 16 s.", "Together these used 20 vCPU-minutes."]}}